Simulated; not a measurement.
{"property": "capture of carriers at a defect's level", "host": "α-quartz SiO₂", "formula": "SiO2", "space_group": "P3_221", "defect": "an interstitial B", "symbol": "B_i", "level": "(+2/+1)", "method": "Every value is calculated by DFT, and not measured, in our plane-wave PAW DFT code. Each is under its method's name: the screened hybrid HSE06; DD-r²SCAN, which is r²SCAN with a share of 1/ε∞ = 0.417 of unscreened exact exchange; the middle-range hybrid HISS; or plain r²SCAN, whose gap is too narrow. The cell has 144 sites, on r²SCAN's lattice, with one mean-value k-point and smooth cutoffs centred on 510 eV (HSE06 and HISS) and 540 eV (DD-r²SCAN and r²SCAN). Each charge's start came from a search of many sites, shapes and spins in r²SCAN and HSE06. HSE06 relaxed those starts. To find two states that a downhill path joins, one charge's structure is then given the other charge and relaxed. Each method relaxed both states at those spins, and followed each along the line through the minima, with closed shells kept unpolarised. Lower electronic states were searched for at both minima's structures, and not at the other points. The points take a looser SCF tolerance than the default, which moved a test's energy by under 0.2 meV. Where the carrier leaves its orbital on the defect, the difference of the two curves is extended as a straight line. Levels have Kumagai and Oba's correction (Phys. Rev. B 89, 195205), and count from that method's own band edges. The ions beyond the cell are added, as a second vibration that a point charge displaces, to the relaxation energies, Huang–Rhys factors, light, barriers and cross-sections. Cross-sections follow Alkauskas, Yan and Van de Walle (Phys. Rev. B 90, 075202), on each method's anharmonic curves. All take HSE06's electron–phonon coupling with the bands within 26 meV of the edge, uncorrected for the cell's charge, and a point charge's Sommerfeld factor at HSE06's harmonic mean mass. That analysis is by our own code. There is no spin–orbit coupling, dispersion term, vibrational entropy or narrowing of the gap by vibrations.", "lab_check": {"result": "This kind missed most of the marks that were set before it was compared with measurements. Only its levels passed. The figures are HSE06's, mostly for Si, Ge and GaN, and no gate oxide or silicon nitride was checked.", "levels": "Passed in HSE06 and DD-r²SCAN, and missed in the other two. 55 of 57 were found, and missed by 0.13 eV on average (10% of the gap), and by up to 0.67. DD-r²SCAN's missed by 0.13, HISS's by 0.18 and r²SCAN's by 0.28. Differences within a host missed by 0.14 eV, which is 90% of their mean size, though those over 0.2 eV had the right sign in 93% of pairs. The only three in oxides (Ga₂O₃ and ZnO) were all about 0.4 eV too shallow (34 to 71% of their depth). HSE06's gaps of GaN and AlN are 8% too narrow, and the other hybrids' 5 to 16% too wide. Oxides' gaps may be further off.", "relaxation_energies": "Missed. 20 were too large by 0.17 eV on average (53% of the measured mean), as an offset and not a factor, and the other hybrids' were larger still. In GaN about 0.07 eV of that comes from how the measured ones are defined. Changes within a host were good to 28%, and those over 0.1 eV had the right sign in 96% of pairs. Ten phonon energies were 37% too low, largely as they leave out the ions beyond the cell.", "light": "Missed. All 16 energies were too low, by 0.45 eV on average (17%; DD-r²SCAN's missed by 12% and HISS's by 11%) and by up to 1.3 in ZnO, though changes over 0.2 eV within a host all had the right sign. Ten widths in GaN were within 11% on average, but their order was unreliable.", "cross_sections": "Missed badly. 30 of 44 got a value. The 16 that release under three times their relaxation energy were off by a median factor of 10, and by up to 10⁵. The other 14 were off by a median factor of about 6,000, and by up to 10¹⁰ or more, nearly all too low, as were all 7 at attractive centres.", "barriers": "Missed. The cross-sections' own had a value for only 11, which missed by 0.02 eV on average, or as much as their size. Of the 16 classical barriers on the curves, 8 were under 0.1 eV, and the rest were 0.12 to 2.3 eV. So a high barrier or a small cross-section here doesn't show that the real capture is slow."}, "known_error": "A random sample, of 69 levels of 25 defects, was repeated in HSE06 in a cell about twice as large, at one k-point. In gaps over 2 eV the levels moved by 0.3% of the gap on average, the relaxation energies by 1.5% of their mean and the barriers by 5% of theirs. In narrower gaps those were 1.3%, 7% and 27%, the last mostly in a few cases. Cross-sections typically moved under twofold, but at worst by over 10⁵ (in Ge). By the later, fuller set of those repeats, about one in nine distances between the minima, and one in seven Huang–Rhys factors, moved by 10% or more. Searching 26 crossings in all coordinates changed their barriers by about 20% of their mean, and lowered 5 by over 0.1 eV. In a small cell, VASP's HSE06 repeated 172 sums of the two relaxation energies to 0.3% of their mean in the wider gaps, and to 0.5% in the narrower. In one more it ended in another electronic state, and was 55% higher. A barrier that rests on an extended curve is rough. Searching 47 defects again, with three times the random moves, found a state that was over 0.1 eV lower at 5 of their 154 stable charges (3%), all in oxides.", "definitions": "Q is the mass-weighted distance along the straight line from the higher charge's minimum (x = 0) to the lower's (x = 1). A charge's relaxation energy is its energy at the other's structure above its own minimum. Its phonon energy is from the cell's curvature along Q about that minimum, and its Huang–Rhys factor counts the phonons in its relaxation. A barrier on the curves is the least classical energy at which the two states meet, with the carrier at its band's edge. Tunnelling or a crossing off the line can make a real activation energy far lower, and a repulsive centre's field adds to it. Marcus's is (released − λ)²/4λ, for the mean relaxation energy λ, where the two are within twofold. A capture is inverted if it releases more than the final charge's relaxation energy. Light's energies are vertical ones, between the level and that band's edge. They're given where they lie in the gap and both charges keep the carrier on the defect, and don't show that it glows. A width is at half height, for a Gaussian. It takes one vibration along the line for all those in the cell, and so is narrower than they would give wherever soft and stiff ones both take part. A cross-section is for direct capture by many phonons alone, into one final structure, and is the coefficient over √(3kT/m), with the density-of-states mass. It leaves out capture through excited or hydrogen-like states, other vibrations, Auger capture and light, so a real one can be far larger. The carrier is taken to be in its band, though many oxides trap holes by themselves. A host's atom between the sites, with an empty site beside it, has sometimes just swung aside by about 1 Å, with its bonds whole. A small v is a vacancy.", "notes_with_values_in_HSE06_unless_they_name_another_method": ["Some of these results are doubtful; see the notes after them."], "band_gap_eV": {"HSE06": 7.82, "DD-r²SCAN": 10.58, "HISS": 8.97, "r²SCAN": 6.61}, "level_above_valence_band_eV": {"HSE06": 1.19, "DD-r²SCAN": 2.88, "HISS": 1.83, "r²SCAN": 0.47}, "distance_between_the_minima_u½Å": {"HSE06": 3.78, "DD-r²SCAN": 4.0, "HISS": 3.87, "r²SCAN": 3.66}, "longest_move_of_an_atom_Å": {"HSE06": 0.33, "DD-r²SCAN": 0.31, "HISS": 0.32, "r²SCAN": 0.32}, "part_of_each_relaxation_energy_from_ions_beyond_the_cell_eV": 0.33, "states": [{"charge": 2, "net_spin_μB": 1, "structure_in_HSE06": "One B lies between the sites, with 3 O at 1.31 to 1.47 Å. Of the host's other atoms, these have drawn apart: Si–O from 1.62 to 2.54 Å and Si–O from 1.61 to 2.88 Å.", "relaxation_is_a_rough_one_from_an_extended_curve_in": "r²SCAN", "relaxation_energy_eV": {"HSE06": 1.79, "DD-r²SCAN": 2.1, "HISS": 2.03, "r²SCAN": 1.66}, "phonon_energy_meV": {"HSE06": 29, "DD-r²SCAN": 29, "HISS": 30, "r²SCAN": 29}, "Huang_Rhys_factor": {"HSE06": 53.0, "DD-r²SCAN": 63.0, "HISS": 59.0, "r²SCAN": 48.0}}, {"charge": 1, "net_spin_μB": 0, "structure_in_HSE06": "One B lies between the sites, with 3 O at 1.31 to 1.50 Å. One O lies between the sites, with 1 B at 1.31 Å and 1 Si at 1.63 Å. A 2-fold site of O is empty, 1.69 Å from the B and 1.05 Å from the O. Those two atoms are 1.31 Å apart. Of the host's other atoms, these have drawn together: Si–Si from 3.06 to 2.33 Å. Of the host's other atoms, these have drawn apart: Si–O from 1.62 to 2.67 Å.", "relaxation_energy_eV": {"HSE06": 2.4, "DD-r²SCAN": 2.59, "HISS": 2.56, "r²SCAN": 2.33}, "phonon_energy_meV": {"HSE06": 39, "DD-r²SCAN": 39, "HISS": 40, "r²SCAN": 40}, "Huang_Rhys_factor": {"HSE06": 56.0, "DD-r²SCAN": 61.0, "HISS": 59.0, "r²SCAN": 53.0}}], "electron_capture": {"reaction": "B_i(+2) + e⁻ → B_i(+1)", "centre": "attractive", "energy_released_eV": {"HSE06": 6.63, "DD-r²SCAN": 7.7, "HISS": 7.14, "r²SCAN": 6.14}, "barrier_rests_on_an_extended_curve_in": "HSE06, DD-r²SCAN and HISS", "barrier_on_the_curves_eV": {"HSE06": "over 2.5", "DD-r²SCAN": "over 2.5", "HISS": "over 2.5"}, "Marcus's_barrier_eV": {"HSE06": 2.45, "DD-r²SCAN": "over 2.5", "HISS": "over 2.5", "r²SCAN": 2.15}, "emitted_light_eV": {"HSE06": 4.23, "DD-r²SCAN": 5.11, "HISS": 4.59, "r²SCAN": 3.81}, "its_width_at_0_K_eV": {"HSE06": 0.77, "DD-r²SCAN": 0.79, "HISS": 0.8, "r²SCAN": 0.77}, "absorbed_light_that_frees_the_carrier_eV": {"DD-r²SCAN": 9.79}, "doubts_on_the_cross_section": "An attractive centre often captures much faster through its hydrogen-like states.", "direct_multiphonon_cross_section_at_300_K_cm²": {"HSE06": "under 1e-24", "DD-r²SCAN": "under 1e-24", "HISS": "under 1e-24", "r²SCAN": "under 1e-24"}, "in_HSE06": {"coupling_eV_per_u½Å": 0.067, "coupling_taken_at": "B_i(+1)", "Sommerfeld_factor_at_300_K": 51.0}}, "hole_capture": {"reaction": "B_i(+1) + h⁺ → B_i(+2)", "centre": "repulsive", "energy_released_eV": {"HSE06": 1.19, "DD-r²SCAN": 2.88, "HISS": 1.83, "r²SCAN": 0.47}, "barrier_on_the_curves_eV": {"HSE06": 0.07, "HISS": 0.01}, "Marcus's_barrier_eV": {"HSE06": 0.1, "DD-r²SCAN": 0.03, "HISS": 0.02, "r²SCAN": 0.29}, "emitted_light_eV": {"DD-r²SCAN": 0.79}, "absorbed_light_that_frees_the_carrier_eV": {"HSE06": 3.59, "DD-r²SCAN": 5.48, "HISS": 4.39, "r²SCAN": 2.8}, "doubts_on_the_cross_section": "A point charge overstates the repulsion of so heavy or weakly screened a carrier.", "direct_multiphonon_cross_section_at_300_K_cm²": {"HSE06": "under 1e-24", "DD-r²SCAN": "under 1e-24", "HISS": "under 1e-24", "r²SCAN": "under 1e-24"}, "in_HSE06": {"coupling_eV_per_u½Å": 0.0061, "coupling_taken_at": "B_i(+2)", "Sommerfeld_factor_at_300_K": 4.2e-10}}, "agreement_between_methods": {"the_level_lies": {"in the gap's lower half": "HSE06, DD-r²SCAN, HISS and r²SCAN"}, "the_lower_barrier_on_the_curves_is": {"the hole's": "HSE06, DD-r²SCAN, HISS and r²SCAN"}, "the_electron's_capture_is": {"inverted": "HSE06, DD-r²SCAN, HISS and r²SCAN"}, "the_hole's_capture_is": {"not inverted": "HSE06, HISS and r²SCAN", "inverted": "DD-r²SCAN"}, "range_of_λ_among_the_hybrids_as_percent_of_its_mean": 11}, "atoms_in_HSE06": {"orbital_that_takes_the_carrier": "By Löwdin's projections at x = 0.5 and one k-point, which can make like atoms differ, it has 32% on Si1 (mostly p), 22% on Si2 (mostly p), 14% on O8 (mostly p), 7% on O2 (mostly p) and 6% on O5 (mostly p), and 2% on the half of the atoms that is furthest from the defect.", "bonds_and_near_distances_that_change_most_Å_from_+2_to_+1": ["Si2–Si1 2.695 → 2.334", "Si2–O6 1.586 → 1.635", "Si2–O7 1.574 → 1.619", "B1–O2 1.358 → 1.315", "O4–Si1 1.588 → 1.629", "Si1–O5 1.569 → 1.607"], "columns": "atom | place at x = 0, in Å from the defect's middle | move to x = 1, in Å | moments at x = 0 and 1, in μB", "nearest_atoms": ["B1 | 0.00 0.00 0.00 | -0.04 0.07 -0.09 | 0.01 0.00", "O1 | -1.24 0.10 -0.42 | -0.02 0.20 -0.11 | 0.00 0.00", "O2 | 0.32 -1.00 0.86 | -0.04 0.10 -0.13 | 0.10 0.00", "O3 | 1.12 0.87 -0.38 | 0.01 0.07 -0.07 | 0.00 0.00", "Si1 | -0.65 -2.32 1.03 | 0.16 0.01 0.15 | 0.35 0.00", "O4 | -0.82 -3.09 -0.35 | 0.08 -0.01 0.12 | 0.04 0.00", "O5 | -1.98 -2.20 1.86 | 0.03 0.07 -0.03 | 0.05 0.00", "Si2 | 1.50 -2.37 2.65 | -0.16 -0.10 -0.04 | 0.23 0.00", "O6 | 1.45 -1.09 3.58 | -0.04 -0.03 -0.05 | 0.02 0.00", "O7 | 2.74 -2.51 1.70 | -0.03 -0.05 0.07 | 0.03 0.00", "O8 | 1.00 -3.72 3.30 | 0.20 -0.05 0.26 | 0.12 0.00", "O9 | 0.56 -4.91 5.52 | -0.20 -0.10 0.10 | 0.01 0.00"]}, "curves_in_HSE06": {"columns": "x | Q in u½Å | the cell's energy in eV above its own minimum, of B_i(+2) | of B_i(+1). Brackets mark a point that the curve leaves out, as one charge's electrons are changing their state there or before it, and a dash one that wasn't obtained.", "points": ["-1.39 | -5.24 | 2.564 | (7.891)", "-1.00 | -3.78 | 1.386 | 6.368", "-0.65 | -2.45 | 0.595 | 4.799", "-0.31 | -1.17 | 0.137 | 3.294", "0.00 | 0.00 | 0.000 | 2.064", "0.25 | 0.94 | 0.091 | 1.230", "0.50 | 1.89 | 0.366 | 0.579", "0.75 | 2.83 | 0.828 | 0.153", "1.00 | 3.78 | 1.462 | 0.000", "1.24 | 4.69 | (2.138) | 0.161", "1.46 | 5.53 | – | 0.617", "1.69 | 6.38 | – | 1.416", "1.92 | 7.24 | – | 2.616"]}, "host_crystal": {"primitive_cell_Å": ["4.9192 0.0000 0.0000", "-2.4596 4.2602 0.0000", "0.0000 0.0000 5.4160"], "supercell_matrix": [[-2, 1, 0], [-2, -3, 0], [2, 1, 2]], "nearest_image_Å": 13, "means_over_directions_in_r²SCAN": {"optical_permittivity": 2.4, "static_permittivity": 4.5, "mean_longitudinal_optical_phonon_meV": 124}, "masses_of_one_band_and_valley_in_HSE06": {"electron": {"density_of_states": 0.49, "harmonic_mean": 0.49}, "hole": {"density_of_states": 4.2, "harmonic_mean": 3.0}}}, "notes_on_the_results": {"notes_with_values_in_HSE06_unless_they_name_another_method": ["This B_i(+2) lies 0.59 eV above the lowest that was found at that charge, and so is metastable. The level between the two charges' lowest states is at 1.78 eV from the valence band's edge.", "B_i(+2) is never the lowest charge (a negative U), by at least 0.86 eV: +3 and +1 are equal at 2.64 eV from the valence band's edge.", "A level that involves a strongly relaxed state can depend on the cell. "]}, "run_times": ["HSE06 relaxation and search for lower electronic states in our DFT code, 4 runs (145 atoms): 19 to 26 s each on one H100.", "HSE06 in our DFT code: both charges' relaxations, the points of both curves, and the searches for lower electronic states (145 atoms): 104 s on one H100.", "HSE06 relaxation of the perfect supercell, and band edges in the primitive cell, in our DFT code (144 atoms): 15 s on one H200.", "HSE06 electron–phonon couplings with the band edges in our DFT code (145 atoms): 109 s on one H100.", "DD-r²SCAN in our DFT code: both charges' relaxations, the points of both curves, and the searches for lower electronic states (145 atoms): 177 s on one H100.", "DD-r²SCAN relaxation of the perfect supercell, and band edges in the primitive cell, in our DFT code (144 atoms): 14 s on one H200.", "HISS in our DFT code: both charges' relaxations, the points of both curves, and the searches for lower electronic states (145 atoms): 174 s on one H100.", "HISS relaxation of the perfect supercell, and band edges in the primitive cell, in our DFT code (144 atoms): 24 s on one H200.", "r²SCAN in our DFT code: both charges' relaxations, the points of both curves, and the searches for lower electronic states (145 atoms): 508 s on 32 vCPUs (AMD EPYC).", "r²SCAN relaxation of the perfect supercell, and band edges in the primitive cell, in our DFT code (144 atoms): 10 s on 32 vCPUs (AMD EPYC)."]}